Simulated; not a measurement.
{"step": "Ni(CO)4* → Ni(CO)3* + CO*", "covered_by": "CO*, 4 in the cell, or 4.3 a nm²", "face": "NiAl(110)", "about": "Part of a network of reactions for the thermal atomic layer deposition of NiAl on itself. The slab was cut from the crystal at rev-vdW-DF2's lattice (a = 2.881 Å), and is 6.2 Å thick, with its lowest 50% of atoms held and Al and Ni outermost. In rev-vdW-DF2 it had the lowest surface energy of 8 endings of 5 low-index faces that aren't polar, each in its smallest cell, at chemical potentials midway between those of the film's equilibria with its two neighbouring solids. In rev-vdW-DF2's tests of this slab with Cl, CO and an adatom, a finer k-mesh than the energies' moved an energy of adsorption by up to 0.02 eV (1.2%), a wider cell (where the site was the same) by 0.01 eV (1.1%), and more held layers by 0.04 eV (2.9%), where the percentages are of those energies' mean size.", "method": "Plane-wave PAW DFT in our DFT code. rev-vdW-DF2 made the structures and vibrations, from starts that learned potentials proposed, and r²SCAN+rVV10, optB88-vdW and RPBE are single points on those structures. optB88-vdW is close kin to rev-vdW-DF2, so their agreement shows little. RPBE has no dispersion, so it binds large fragments too weakly, to the slab and to each other. A star marks what is adsorbed. Energies are electronic, with no zero-point energy unless they say so. PET-MAD ran with D3 dispersion. The slab is Al32Ni32, with its lowest 32 atoms held, in a cell of 0.94 nm² by 25 Å, with a dipole correction. Its k-mesh is 2×2 shifted for structures and 3×3 for energies, which are extrapolated from a Gaussian smearing of 0.2 eV. Each energy had a search for lower electronic states. rev-vdW-DF2's also tested for a magnet, and the other methods have spin only where it found one. In a bond or a structure the slab's atoms are marked (s) and the layer's (l), and z is from the slab's highest atom under the layer alone. Atoms count as bonded within 1.22 times the sum of their covalent radii plus 0.1 Å, and hollows of different stacking aren't told apart. Wavenumbers are with the slab held still, so by the reduced mass the stretch of a bond to one of its atoms is too low, by up to about half where that atom is much the lighter. The layer is held still too, so the stretch of a heavy atom's bond to one of its light atoms can be several times too low. The layer's copies are spectators, and whatever the equation names is added to them. Every structure has that same count, which stay whole on the slab but are arranged anew, and its energy is taken against the layer alone, as its own search arranged it, which needn't be the lowest way. What is added can squeeze the spectators into the rest of a small cell, which can cost more than on a wide face at this coverage. Only a metal atom that is added, bare or in a complex, may bond to spectators, and not if one of its ligands is their like. Any other bond to one counts as another species, and so as another step. Whether such a layer would form, or last at a process's temperature, isn't tested here. Each reactant and product is at its lowest found, in a cell of its own with the whole layer. But Ni(CO)4* was sought by landing the free molecule, so a lower form may lie behind a barrier. A path may pass through such a form, and the values still count from the given one.", "the_layer_alone_in_rev-vdW-DF2": {"copies_by_their_bonds": {"C to 1 Ni": 4}}, "search": "The learned potential PET-MAD began 18 scans and 40 guesses with the bonds half made, tried tops in 96 further arrangements of the spectators, and refined the lowest. Another search began from a low pose of Ni(CO)4* that DFT had relaxed. DFT tried only the lowest few paths, and a lower one may exist. Moves between sites, of the spectators too, are taken to be faster than the step.", "known_errors": ["Against 15 barriers of small molecules on Ru, Rh, Ir and NiAl, derived from measurements (three are those of functionals that match molecular beams, one of them RPBE), the mean absolute error was 0.41 eV (46% of the mean size) in rev-vdW-DF2, 0.50 (55%) in r²SCAN+rVV10, 0.35 (39%) in optB88-vdW and 0.16 (18%) in RPBE. On average rev-vdW-DF2 put the 7 from the gas 0.56 eV (77%) too low, the 5 splittings on the surface 0.29 eV (31%) too low and the 3 recombinations 0.28 eV (22%) too high. In rev-vdW-DF2, 29 differences between them of over 0.2 eV (0.87 on average) were 58% off, and 86% had the right sign. So rev-vdW-DF2 missed our pass mark (0.2 eV and 25%, with differences under 50% off and 85% right in sign). RPBE met it. Trends between faces are barely tested. No measured case had a halogen, a precursor or a large ligand, or was on Mo or a silicide.", "In all 26 whole reactions that were checked against tabulated enthalpies (of metal halides, carbonyls and RuO₄), all four methods put the way from the gaseous precursor to the film too far uphill, by a mean 1.6 to 1.9 eV a molecule (47% to 57% of the mean size). Their spread doesn't show this error, and how it's shared among the steps is unknown.", "That check is of clean faces. Among spectators only two values were checked, water's binding among O on Ru and CO's barrier to burning among O on Rh (with 0.44 of a layer, against the measured 0.5), and the mean absolute error was 0.18 eV (20% of the mean size) in rev-vdW-DF2, 0.33 (37%) in r²SCAN+rVV10, 0.18 (21%) in optB88-vdW and 0.27 (30%) in RPBE. These are too few for a pass.", "A lower arrangement may exist. A fragment that is no step's reactant has seldom had such a start.", "Of 161 random states and tops on covered faces, a search twice as long from another seed found one lower by over 0.1 eV for 29 (18%), by 1.12 eV at most, and only a higher one for 25. It found one for 1 of the 2 that had none.", "In 14 random cases with no spin in the narrower cells, VASP's r²SCAN+rVV10 gave the saddles' heights over their two ends within 0.008 eV of this program's on average (1.0% of their mean size), and 0.04 eV at worst."], "outcome": "The top is a saddle that was converged on DFT's forces, with a negative curvature along its mode. DFT relaxations from its two sides gave the structures before and after it. Those could stop at 0.05 eV/Å, so either may be a shelf and no true minimum.", "top_above_the_reactants_eV": {"covered": {"rev-vdW-DF2": 0.0, "r²SCAN+rVV10": 0.0, "optB88-vdW": 0.01, "RPBE": 0.01, "range": "0.01 eV, of values near zero (0.01 eV without RPBE)"}, "clean": {"rev-vdW-DF2": 0.0, "r²SCAN+rVV10": 0.0, "optB88-vdW": 0.0, "RPBE": 0.0}}, "top_above_the_free_molecule_eV": {"covered": {"rev-vdW-DF2": -1.4, "r²SCAN+rVV10": -1.84, "optB88-vdW": -1.38, "RPBE": 0.42, "range": "2.26 eV, 179% of their mean size (0.46 eV without RPBE)", "signs": "differ, but only by RPBE's"}, "clean": {"rev-vdW-DF2": -1.73, "r²SCAN+rVV10": -2.12, "optB88-vdW": -1.66, "RPBE": -0.39}}, "rise_of_the_top_from_the_clean_face_eV": {"rev-vdW-DF2": 0.32, "r²SCAN+rVV10": 0.28, "optB88-vdW": 0.28, "RPBE": 0.81, "range": "0.53 eV, 125% of their mean size (0.04 eV without RPBE)", "signs": "agree"}, "rates": {"about": "By transition-state theory, at kT/h over the highest in free energy of the top and the two sides, with no tunnelling, diffusion or count of equivalent paths. Where two fragments meet, a constant is per site, and is to be multiplied by both coverages. The adsorbate's atoms vibrate harmonically on a rigid slab, with imaginary modes and those under 50 cm⁻¹ raised to that, which understates the entropy of what is loosely bound. They leave out the layer's own vibrations and the entropy of its arrangements. The products apart have no energy here, so no rise to them is counted.", "°C": [200, 300, 400], "forward": {"rev-vdW-DF2_zero_point_change_to_the_top_eV": 0.0, "rev-vdW-DF2_prefactor_over_the_top_at_300_°C_per_s": "2.0e+12", "log10_rate_constant_per_s": {"rev-vdW-DF2": [12.3, 12.3, 12.3], "r²SCAN+rVV10": [12.4, 12.4, 12.3], "optB88-vdW": [12.3, 12.3, 12.3], "RPBE": [12.2, 12.2, 12.3], "range": [0.2, 0.2, 0.0], "range_without_RPBE": [0.1, 0.1, 0.0]}}, "from_the_gas": {"about": "Of an ideal gas that is trapped at every collision, and then either leaves or takes this step, on 15 sites a nm². It assumes a free way to where the path begins, which may be a ready hole in the layer, so the real chance may be orders of magnitude lower.", "collisions_per_site_and_s_at_10_Pa": [6200.0, 5600.0, 5200.0], "log10_chance_per_collision_if_the_way_in_is_free": {"rev-vdW-DF2": [0.0, 0.0, 0.0], "r²SCAN+rVV10": [0.0, 0.0, 0.0], "optB88-vdW": [0.0, 0.0, 0.0], "RPBE": [-10.4, -9.4, -8.7], "range": [10.4, 9.4, 8.7], "range_without_RPBE": [0.0, 0.0, 0.0]}}}, "in_rev-vdW-DF2": {"apart": {"Ni(CO)4*": "Ni to 2 Al and 2 Ni; C to 1 Ni (×2)", "CO*": "C to 1 Ni"}, "along_the_path": {"before": {"eV_against_the_top_on_the_structures_mesh": 0.0, "parting_Ni1–C6_Å": 2.14, "bonded": "Ni to 2 Al and 2 Ni; C to 1 Ni (×2)"}, "top": {"eV_against_the_top_on_the_structures_mesh": 0.0, "parting_Ni1–C6_Å": 2.4, "bonded": "Ni to 2 Al and 2 Ni; C to 1 Ni (×2)"}, "after": {"eV_against_the_top_on_the_structures_mesh": -0.21, "parting_Ni1–C6_Å": 3.19, "bonded": "Ni to 2 Al and 2 Ni; C to 1 Ni; C to 2 Ni"}}, "at_the_top": {"bonds_to_the_slab_Å": {"Ni1–Ni(s)": [2.5, 2.54], "Ni1–Al(s)": [2.66, 2.66], "C4–Ni(s)": [1.82], "C6–Ni(s)": [1.77]}, "own_bonds_Å": {"Ni1–C2": 1.81, "C2–O3": 1.15, "Ni1–C4": 2.06, "C4–O5": 1.17, "C6–O7": 1.17, "Ni1–C8": 1.81, "C8–O9": 1.15}, "bader_charge_e": -0.83, "bader_charges_e": {"Ni1": 0.12, "C2": 0.94, "O3": -1.08, "C4": 0.76, "O5": -1.09, "C6": 0.75, "O7": -1.1, "C8": 0.94, "O9": -1.08}, "work_function_eV": {"the_layer_alone": 5.25, "with_it": 5.42}, "wavenumbers_cm-1": "17i 47 64 78 83 85 102 103 114 148 198 278 295 331 360 382 389 411 419 438 448 465 500 1848 1888 2026 2050", "to_the_nearest_spectators_Å": ["O3–O(l) 2.95", "O9–O(l) 2.96", "O9–O(l) 3.03"], "structure_Å": "Ni1 0.00 0.00 1.84; C2 -1.20 0.71 2.99; O3 -1.83 1.08 3.87; C4 1.20 1.67 1.79; O5 1.62 2.23 2.72; C6 -1.40 -1.94 1.68; O7 -1.74 -2.41 2.69; C8 1.04 -0.93 2.98; O9 1.58 -1.43 3.86; Al(s) 1.53 -1.14 -0.01; Al(s) -1.58 1.07 -0.01; Ni(s) -1.03 -1.45 0.02; Ni(s) 0.98 1.38 0.00; O(l) -4.59 1.39 2.85; O(l) 2.86 -3.89 2.84; O(l) 4.44 -1.37 2.87"}}, "notes": ["The clean face's top is no saddle.", "In RPBE the reactant lies above the free molecule at this structure, so barriers and rates from that state mean little there."], "doubts": ["The barrier to getting through the layer from the gas has no estimate here, and may be what limits this step.", "Some of these results are doubtful; see the notes after them."], "notes_on_the_results": {"doubts": ["In rev-vdW-DF2 1 of 7 starts of Ni(CO)4* didn't stay as they were. The lowest of those became Ni(CO)3* + CO*, 0.06 eV below the given state, which may be short-lived.", "On PET-MAD 7 of 56 starts of Ni(CO)4* broke up, so it may split where it reaches the slab, as most of those starts put it in a ready hole in the layer. Its state is only the lowest that stayed whole."]}, "run_times": ["a search for a fragment's layers with the learned potential PET-MAD (104 atoms): 2,151 s on 16 vCPUs (AMD EPYC).", "anneals by molecular dynamics, and relaxations with a learned potential, and not DFT (72 atoms): 95 s on one shared H100.", "relaxations with a learned potential, and not DFT (72 atoms): 1 s on one shared H100.", "rev-vdW-DF2 relaxation of a slab in our DFT code, 5 runs (72 atoms): 40 to 145 s each on 16 vCPUs (AMD EPYC).", "rev-vdW-DF2 single point on a slab in our DFT code, with a search for lower electronic states, 4 runs (72 to 81 atoms): 35 to 417 s each on 16 vCPUs (AMD EPYC, Intel Xeon).", "a search for a fragment's poses with the learned potential PET-MAD (73 atoms): 738 s on 16 vCPUs (AMD EPYC).", "a search for a step's saddles with the learned potential PET-MAD, 3 runs (73 to 81 atoms): 1,748 to 2,838 s each on 16 vCPUs (AMD EPYC, Intel Xeon).", "a search for a fragment's poses among spectators with the learned potential PET-MAD (81 atoms): 767 s on 16 vCPUs (Intel Xeon).", "rev-vdW-DF2 search for a saddle and its ends in our DFT code, with the learned potential PET-MAD choosing the steps, 2 runs (81 atoms): 519 to 844 s each on 16 vCPUs (AMD EPYC, Intel Xeon).", "r²SCAN+rVV10 single point on a slab in our DFT code, with a search for lower electronic states, 2 runs (72 to 81 atoms): 113 to 295 s each on 16 vCPUs (AMD EPYC, Intel Xeon).", "optB88-vdW single point on a slab in our DFT code, with a search for lower electronic states, 2 runs (72 to 81 atoms): 53 to 130 s each on 16 vCPUs (AMD EPYC, Intel Xeon).", "RPBE single point on a slab in our DFT code, with a search for lower electronic states, 2 runs (72 to 81 atoms): 25 to 56 s each on 16 vCPUs (AMD EPYC, Intel Xeon).", "rev-vdW-DF2 force constants of an adsorbate by finite differences in our DFT code, 2 runs (81 atoms): 270 to 481 s each on 16 vCPUs (AMD EPYC, Intel Xeon)."]}